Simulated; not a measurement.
{"formula": "Zn4TeSe3", "space_group": "P-43m", "property": "vacancy", "of": {"defect": "Zn vacancy", "charge": 0}, "method": {"name": "r²SCAN+rVV10 supercell, relaxed in a fixed cell", "program": "dft", "known_error": "In 25 pure metals the vacancy's energy was 0.3 eV from the measured one on average and up to 1.1 eV off, and five vacancies other than O's in compounds with a gap were 0.2 to 1.1 eV too low; no alloy or metallic compound was checked, and of magnetic compounds only two oxides, whose O vacancies were 0.3 and 0.9 eV too high."}, "notes": ["It is in a supercell of 64 atoms that repeats every 11.5 Å.", "In the compound the chemical potential of Zn is at most its element's, and wherever it is lower, the vacancy costs less by as much.", "A hybrid might put the form with bonded anions lowest, since a functional without exact exchange favours holes that are spread out. HSE with 34.5% exact exchange and spin–orbit coupling puts the Te–Te pair of CdTe's Cd vacancy 0.52 eV under the tetrahedral form (Kavanagh et al., arXiv:2103.00984).", "This functional tends to spread holes that may really be localised, with a distortion and a deep level, and no starting structure was made to localise a single one.", "Only the neutral defect was calculated, though in a crystal with a gap a charged one may cost less.", "The values leave out spin–orbit coupling.", "The remaining notes are on the crystal's structure and ground state.", "The gap in r²SCAN+rVV10 is typically 20 to 30% too narrow, by our tests.", "With spin–orbit coupling a gap in r²SCAN+rVV10 is usually too narrow, so it needn't be nearer the real one than the gap without."], "caution": "Some of these results are doubtful; see the notes after them.", "values": {"formation_energy_with_its_atom_put_in_its_element_eV": 3.13, "the_same_with_no_atom_moved_eV": 3.44, "element_as": "hcp Zn (space group P6_3/mmc)", "change_of_net_moment_muB": null}, "structure": {"cell": {"a": 5.754}, "sites": [["Zn", "4e", 0.2591, 0.2591, 0.2591], ["Te", "1a", 0, 0, 0], ["Se", "3c", 0, 0.5, 0.5]], "relaxed_in": "r²SCAN+rVV10", "starting_structure": "an ordered model of a disordered alloy, made by putting other elements into a structure from the Materials Project or the Crystallography Open Database and relaxing it with the learned potential PET-OMat"}, "ground_state": {"method": "r²SCAN+rVV10", "program": "dft", "energy_above_hull_meV_per_atom": 20, "magnetic_order": "none"}, "notes_on_the_results": {"notes": ["The energy with no atom moved is rough, since it adds the gain by relaxing as found on the relaxation's coarser k-points.", "Relaxing moves the nearest atoms: 3 Se by 0.10 Å inwards; 1 Te by 0.29 Å inwards.", "It has a moment of 0.86 μB. This cell's electrons don't divide between the spins in whole numbers, as a lone defect's would, so its moment is unsure. The crystal's gap in r²SCAN+rVV10 is 1.57 eV, and the vacancy leaves 2.0 holes in the valence band or near it. Electrons or holes crowd the band of so small a cell, and an estimate of that, 0.02 eV, has been taken off the energy.", "The final run's finer k-points raised the vacancy's energy by 0.13 eV, which is included. A learned potential (PET-OMat) gave DFT its first guess, and found no other low minimum by pushing the atoms around this vacancy. Two further starting structures for DFT had a new bond between two of the vacancy's anions. Those gave no clearly lower form. Also relaxed: the same site from a starting structure with bonded anions, 0.34 eV higher (its largest move is Te's 0.73 Å and its shortest new contact is Se–Te at 2.66 Å); the same site from a starting structure with bonded anions, 0.95 eV higher (its largest move is Se's 0.81 Å and its shortest new contact is Se–Se at 2.45 Å)."]}, "run_times": {"this_property": ["The learned potential PET-OMat, relaxations of a supercell with a vacancy (63 atoms, 1 defect position): 30 s on 16 vCPUs (AMD EPYC).", "r²SCAN+rVV10 relaxation in a fixed cell, 5 runs (4 k-points): from 19 s (64 atoms, 5 steps) to 44 s (63 atoms, 7 steps) on 16 vCPUs (AMD EPYC), summing to 2.7 min.", "r²SCAN+rVV10 single point, 8 runs (63 atoms, spin-polarised): from 25 s (4 k-points) to 93 s (3×3×3 k-mesh) on 16 vCPUs (AMD EPYC), summing to 5.7 min.", "r²SCAN+rVV10 single point (8 atoms, 6×6×6 k-mesh): 14 s on 4 vCPUs (AMD EPYC).", "Together these used 2.4 vCPU-hours.", "Its runs, timed or not, include those on the perfect crystal, but not any shared ones behind its element's energy."]}}